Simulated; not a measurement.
{"formula": "CsK3Cu2As2", "space_group": "Pm", "property": "orbital make-up of the electronic states", "method": {"name": "r²SCAN+rVV10, with Löwdin's projections of the states", "program": "our DFT code", "known_error": "In our tests on 61 crystals, our DFT code and VASP agreed within 0.05 eV on a centre and 1 point on a share nine times in ten, but another choice of orbitals often changes a share by 10 to 60% of itself, and typically moves a centre by 0.1 eV, or by 0.3 for an early metal's d and 0.7 for a metal's p."}, "notes": ["Our DFT code projects the states on free atoms' orbitals, made orthogonal by Löwdin's method, and our own script averages over energy, so counts and shares are approximate.", "A shell's centre is the mean energy of the middle 80% of its filled states, over all its element's atoms, and its marks are the means around their 10% and 90% points. Its count includes its share of the bonds, so a formally empty shell has one too.", "The shares of the highest filled and the lowest empty state are means over any states that are degenerate with them. Those within 0.3 eV can differ, since a flatter band nearby can outweigh that state.", "The empty d shell of Cs isn't projected on, so the other atoms' shares take in part of that weight.", "These states are calculated without spin–orbit coupling, which would split Cs 5p."], "caution": "Some of these results are doubtful; see the notes after them.", "structure": {"cell": {"a": 6.006, "b": 5.873, "c": 6.871, "beta": 107.89}, "sites": [["Cs", "1a", 0, 0, 0], ["K", "1a", 0.3549, 0, 0.6817], ["K", "1b", 0.1078, 0.5, 0.3442], ["K", "1b", 0.7635, 0.5, 0.6689], ["Cu", "2c", 0.5636, 0.2581, 0.1833], ["As", "1a", 0.7622, 0, 0.4319], ["As", "1b", 0.3547, 0.5, 0.9257]], "relaxed_in": "r²SCAN+rVV10", "starting_structure": "a calculated one from the Open Quantum Materials Database"}, "values": {"filled_shells": {"Cs 5p": {"electrons_per_atom": 5.9, "centre_eV": -9.58, "lower_mark_eV": -10.1, "upper_mark_eV": -9.2}, "K 3p": {"electrons_per_atom": 6.0, "centre_eV": -14.97, "lower_mark_eV": -15.4, "upper_mark_eV": -14.7}, "Cu 3d": {"electrons_per_atom": 9.8, "centre_eV": -2.0, "lower_mark_eV": -2.8, "upper_mark_eV": -1.1}, "As 4s": {"electrons_per_atom": 1.7, "centre_eV": -9.83, "lower_mark_eV": -10.4, "upper_mark_eV": -7.2}, "As 4p": {"electrons_per_atom": 4.6, "centre_eV": -1.54, "lower_mark_eV": -3.4, "upper_mark_eV": -0.2}}, "shares_within_0.3_eV_of_the_valence_band_top_percent": {"As 4p": 65, "Cu 3d": 23, "the rest": 12}, "shares_within_0.3_eV_of_the_conduction_band_bottom_percent": {"As 4p": 7, "As 4s": 5, "Cu 3d": 4, "the rest": 84}, "shares_of_the_highest_filled_state_percent": {"As 4p": 66, "Cu 3d": 23, "the rest": 11}, "shares_of_the_lowest_empty_state_percent": {"As 4s": 7, "As 4p": 4, "Cu 3d": 4, "the rest": 84}}, "ground_state": {"method": "r²SCAN+rVV10", "program": "our DFT code", "energy_above_hull_meV_per_atom": 16, "magnetic_order": "none"}, "notes_on_the_results": {"notes": ["Energies are from the valence-band top, and states are counted down to −12 eV, or −17 for Cs 5p, K 3p, As 4s and As 4p. A shell may have gaps between its marks, so its centre is a mean and needn't be a level. Weight in a distant band can pull a mark far out, and the centre too.", "The highest energy at which Cs 5p holds most of the states is −9.04 eV, and the next band begins 5.45 eV above that. The highest energy at which K 3p holds most of the states is −14.69 eV, and the next band begins 4.20 eV above that.", "The rest of the states lies in shells that aren't named, such as most elements' outer s, or in no orbital, as between the atoms. At the conduction-band bottom it is so large that the named shells are a poor description. Most metals' empty p shells aren't projected on, so their neighbours' counts and shares take in part of that weight.", "The remaining notes are on the crystal's structure and ground state.", "The crystal's relaxation moved far from the starting structure.", "At its size, the gap in r²SCAN+rVV10 is typically 20 to 40% too narrow, by our tests, and can be under half the real one."]}, "run_times": {"this_property": ["Our DFT code, r²SCAN+rVV10 single point with density of states (8 atoms, 100 k-points, 900-point k-mesh for the density of states): 76 s on 16 vCPUs (Intel Xeon)."]}}